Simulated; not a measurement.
{"formula": "Ba6YCu3O11", "space_group": "Cm", "property": "a calculation that gave no result", "of": {"calculation": "a switching path"}, "method": {"name": "a switching path, for the crystal as relaxed in r²SCAN", "program": "The DFT code for the ground state"}, "notes": ["The remaining notes are on the crystal's structure and ground state.", "r²SCAN can choose the wrong magnetic order, or give one to a crystal that really has none."], "caution": "The crystal's structure or ground state is in some doubt; see the notes after the results.", "structure": {"cell": {"a": 22.136, "b": 4.038, "c": 8.074, "beta": 100.5}, "sites": [["Ba", "2a", 0, 0, 0], ["Ba", "2a", 0.0003, 0, 0.4938], ["Ba", "2a", 0.1802, 0, 0.087], ["Ba", "2a", 0.1797, 0, 0.5863], ["Ba", "2a", 0.8083, 0, 0.4003], ["Ba", "2a", 0.8084, 0, 0.9014], ["Y", "2a", 0.401, 0, 0.697], ["Cu", "2a", 0.3906, 0, 0.192], ["Cu", "2a", 0.5971, 0, 0.295], ["Cu", "2a", 0.5974, 0, 0.7957], ["O", "2a", 0.3002, 0, 0.1468], ["O", "2a", 0.2976, 0, 0.6456], ["O", "2a", 0.3989, 0, 0.4187], ["O", "2a", 0.3989, 0, 0.9736], ["O", "2a", 0.5132, 0, 0.2531], ["O", "2a", 0.5141, 0, 0.754], ["O", "2a", 0.5966, 0, 0.0457], ["O", "2a", 0.5962, 0, 0.5441], ["O", "2a", 0.684, 0, 0.8402], ["O", "2a", 0.6842, 0, 0.3372], ["O", "2a", 0.92, 0, 0.7071]], "relaxed_in": "r²SCAN", "starting_structure": "a calculated one from the Alexandria database"}, "ground_state": {"method": "r²SCAN", "program": "dft", "energy_above_hull_meV_per_atom": 47, "magnetic_order": "antiferromagnetic"}, "notes_on_the_results": {"notes": ["The polarisation would be the change from a reference, a non-polar structure halfway to the reversed crystal, and each one that DFT was given couldn't be relaxed, or changed too far as it relaxed. The search found only far references, which take a large shear, or a shift of over 1.2 Å for some atom or 0.56 Å as a root mean square. A real crystal may well not switch by so long a route. Of four far references that were found, DFT was given only the nearest two.", "The remaining notes are on the crystal's structure and ground state.", "Without a U, the gap in r²SCAN of a compound with moments on an open d shell can be several times too narrow."]}, "run_times": {"this_calculation": ["The learned potential PET-OMat, screening of polarisation-switching paths (42 atoms, 4 paths): 2.2 min on 4 vCPUs (AMD EPYC).", "r²SCAN relaxation, 5 runs (42 atoms, spin-polarised): from 3.1 min (60 k-points, 2 steps) to 20 min (32 k-points, 31 steps) on 16 vCPUs (Intel Xeon), summing to 42 min.", "r²SCAN single point (42 atoms, 120 k-points, spin-polarised): 13 min on 16 vCPUs (Intel Xeon).", "Together these used 15 vCPU-hours."]}}